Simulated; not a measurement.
{"formula": "CoRhAl2", "space_group": "P4/mmm", "property": "magnetocrystalline anisotropy and orbital moments", "method": {"name": "r²SCAN with spin–orbit coupling, in the projected form, by second variation, summed by tetrahedra", "program": "dft", "known_error": "On 20 ferromagnetic metals in our tests, given their measured structures and orders, it had the measured easy direction for 16 and the anisotropy constant within a factor of two for 10, but another order can reverse its sign. r²SCAN has no unique form for spins that can tilt. On 60 random magnets with small cells, in the DFT code but with smearing, older PAW data and coarser k-meshes, the spin–orbit part in its multicollinear form, which we trust less, differed from the projected form's by a median of 21%, and had the other sign for 6. In the projected form, second variation came within 10% of self-consistent runs for 56 of the 58 of those that had both."}, "notes": ["The anisotropy is for 0 K, and includes the dipolar energy. We haven't tested the orbital moments against measurements.", "The remaining notes are on the crystal's structure and ground state.", "r²SCAN puts the magnetic metals Cr, Fe and Co too low in energy beside many of their compounds, so one that has been made can seem unstable, most of all where that element is among its competing phases.", "r²SCAN can give a metal moments that are too large, or that the real one lacks, and can choose the wrong order."], "caution": "The crystal's structure or ground state is in some doubt; see the notes after the results.", "values": {"anisotropy_constant_MJ_per_m3": 0.064, "anisotropy_energy_meV_per_magnetic_atom": 0.02, "easy_axis": "c", "direction_is_clear_of_the_k_point_error": true, "orbital_moments_μB": {"spins along c": {"Co": 0.019}, "spins along a": {"Co": 0.018}}}, "structure": {"cell": {"a": 2.922, "c": 5.771}, "sites": [["Co", "1a", 0, 0, 0], ["Rh", "1b", 0, 0, 0.5], ["Al", "2h", 0.5, 0.5, 0.2359]], "relaxed_in": "r²SCAN", "starting_structure": "a calculated one from the Alexandria database"}, "ground_state": {"method": "r²SCAN", "program": "dft", "energy_above_hull_meV_per_atom": 8, "magnetic_order": "antiferromagnetic", "kind_of_order_is_decided_in_this_method": false}, "notes_on_the_results": {"notes": ["In the calculated order, spins are parallel out to 4.13 Å, and opposed in all of the Co–Co pairs at 5.77 Å and in none at 5.84 Å. The real crystal's pattern can be another.", "Spin–orbit coupling is added to the collinear state by second variation. In r²SCAN the spin moments within atomic spheres are Co ±0.66 μB.", "The easy axis is c. Spins at right angles to it, along a, cost 0.0196 meV per magnetic atom more, so K = 0.064 MJ/m³, to within about 0.012 from the k-points and how they are summed.", "In meV per magnetic atom, the energy along a less that along c is made of +0.0238 from spin–orbit coupling in second variation with smearing, −0.0007 from removing the smearing and −0.0035 from the dipolar fields between the atoms (without a sample's shape). Half the change in each element's spin–orbit energy is Co +0.0099, Rh +0.0141, Al +0.0006. That splits what two elements cause together equally between them, and would add up to the first part if second order were exact.", "Orbital moments are means over a site's atoms, projected on orthogonalised (Löwdin) atomic orbitals, in second variation, and positive where parallel to the atom's spin.", "The dipolar part is summed over the spin density of the run without spin–orbit coupling. It leaves out each atom's field on itself, taking an atom to be all the points that lie nearest to it. With touching spheres as the atoms, it would be −0.0031 meV per magnetic atom, in place of −0.0035.", "In its projected form, r²SCAN sees the spin density only along the direction that is being tested, so a tilt of the spins away from that direction has no exchange field.", "The finest k-mesh has 3,200 points. The directions' energies are summed on it by tetrahedra, which have no smearing but converge more slowly with the k-mesh. The density, the spin and orbital moments and the elements' shares have a Gaussian smearing of 0.1 eV. The PAW data and the cutoff, of 561 eV, are the defaults of the DFT code.", "The remaining notes are on the crystal's structure and ground state.", "Learned potentials relaxed some other structures of this formula and put them higher, and DFT didn't calculate them, so one may still be lower.", "The magnetic order is undecided, since the lowest states are too close to rank with confidence."]}, "run_times": {"this_property": ["r²SCAN single point (8 atoms, 400 k-points, spin-polarised): 46 s on 4 vCPUs (Intel Xeon).", "NumPy and SciPy, dipolar sum over the spin density: 9 s on 4 vCPUs (Intel Xeon).", "r²SCAN single point with force-theorem magnetic anisotropy, continued from the converged state (8 atoms, 400 k-points, 3,200-point k-mesh for the non-self-consistent bands, spin-polarised): 4.8 min on 4 vCPUs (Intel Xeon).", "Together these used 23 vCPU-minutes."]}}